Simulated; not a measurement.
{"formula": "Pt2Si3", "space_group": "P6_3/mmc", "property": "Seebeck coefficient against doping and temperature", "of": {"carriers": "holes"}, "method": {"name": "Boltzmann equation at a constant relaxation time, on HSE06's bands with spin–orbit coupling, as our own script fitted them to its levels and r²SCAN's", "program": "The DFT code and BoltzTraP2 26.3.1", "known_error": "In our tests on five undoped semimetals at 300 K, it had the wrong sign in two, and missed the measured coefficients by 8 to 79 μV/K, while it gave another, Fe₂VAl, a false gap of about 1 eV. In later tests with the DFT code on ScAs and WSi₂, whose bands overlap by over 1 eV, it had the right signs, and missed their small coefficients by up to 7 μV/K. Our only test on a doped crystal whose bands overlap by over 0.1 eV in r²SCAN was Cu₃SbSe₄, which is really a semiconductor, and there it missed measured coefficients by up to 370 μV/K."}, "notes": ["Each mass is that of one parabolic band with as many holes and the same conductivity or Seebeck coefficient. Those are of the holes alone, and count the undoped crystal's own among them.", "The values without an axis are for grains of all orientations side by side.", "While one sign of carrier conducts, the coefficient depends on how the relaxation time changes with energy, and not on its length. The second set of values has scattering in proportion to the density of states, which in doped crystals missed measurements by more, nearly always falling short, and sometimes had the wrong sign. Among undoped semimetals it had the measured sign in CoSi, NbP, NbAs, TaAs and ScAs, but on r²SCAN's bands not in Fe₂VAl.", "Doping only moves the Fermi level in the static crystal's bands, which is crude at 10²¹ per cm³. Phonon drag and polarons are left out, and whether the crystal can be so doped or so heated isn't calculated."], "caution": "Some of these results are doubtful; see the notes after them.", "values": {"seebeck_coefficient_microvolt_per_K": null}, "structure": {"cell": {"a": 3.91, "c": 12.011}, "sites": [["Pt", "4f", "1/3", "2/3", 0.1369], ["Si", "2b", 0, 0, 0.25], ["Si", "4f", "1/3", "2/3", 0.5648]], "relaxed_in": "r²SCAN", "starting_structure": "a calculated one from the Materials Project"}, "ground_state": {"method": "r²SCAN", "program": "dft", "energy_above_hull_meV_per_atom": 17, "magnetic_order": "none"}, "notes_on_the_results": {"notes": ["The fit to HSE06's levels misses by more than our check allows. The interpolation puts a band edge 66 meV beyond every calculated level, which is more than our check allows. So the figures are only a guide, and aren't counted as this crystal's values.", "The bands are r²SCAN's, corrected by a fit to HSE06's own levels at 64 k-points. Near the edges the fit misses a point that is left out of it by about 40 meV, on average.", "The bands have an overlap of 3.66 eV, against an overlap of 3.20 eV in r²SCAN with spin–orbit coupling. A narrow gap or an overlap can change much with the method, and these results with it.", "Within 0.3 eV of their top, the valence bands have maxima at a point near k = (0, 0, 0.17) (2 valleys), at Γ (one valley, 0.06 eV lower) and at a point near k = (0, 0, 0.06) (2 valleys, 0.28 eV lower). Here k is in the reciprocal axes of the conventional cell. Valleys with a barrier of under 15 meV between them count as one.", "BoltzTraP2 interpolated the bands from 670 k-points that symmetry leaves distinct, and misses further points in and around the overlap by about 10 meV.", "If the real crystal has a gap, even HSE06 may leave it too narrow or closed, since the structure was relaxed without one, which can move the bonds that set it.", "The undoped crystal's own electrons and holes change the coefficient by 10 μV/K or more up to 10²¹ per cm³ at 300 K, up to 10²¹ at 600 K and up to 10²¹ at 900 K, and the second set's often at heavier doping and lower temperature too. Those values hang on the overlap, and on giving electrons and holes the same relaxation time.", "The undoped values hang on the overlap, and the coefficient above all on the assumption that electrons and holes have the same relaxation time. At 300 and 600 K the two sets disagree even in its sign, so the bands alone don't settle it.", "The highest power factor is sought among the dopings of 10¹⁷ to 10²¹ per cm³ that give the coefficient the carriers' own sign, and leave the Fermi level within 0.5 eV of the overlap. At 300, 600 and 900 K it is still rising at one of those limits. At 300, 600 and 900 K its coefficient is under 100 μV/K in size, so the carriers' own conduction of heat would leave a poor thermoelectric."]}, "run_times": {"this_property": ["r²SCAN+SOC single point with band energies, 10 runs (10 atoms, 484 k-points): from 11 s (bands at 28 k-points) to 27 s (bands at 123 k-points) on 16 vCPUs (AMD EPYC), summing to 3.1 min.", "Gaussian-process model of a hybrid's correction to the bands, 5 runs: 1 to 2 s each on 4 vCPUs (Intel Xeon), summing to 8 s.", "HSE06+SOC single point with band energies, 4 runs (10 atoms, 50 k-points, light settings): from 4.4 min (bands at 12 k-points) to 7.1 min (bands at 18 k-points) on 16 vCPUs (AMD EPYC), summing to 22 min.", "BoltzTraP2, band interpolation and Boltzmann transport (10 atoms, 15 bands, 670 irreducible k-points): 24 s on 4 vCPUs (Intel Xeon).", "BoltzTraP2, band interpolation and search for valleys (10 atoms, 15 bands, 670 irreducible k-points): 17 s on 4 vCPUs (Intel Xeon).", "Together these used 6.6 vCPU-hours."]}}